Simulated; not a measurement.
{"formula": "Cs2RbOF", "space_group": "Cmcm", "property": "refractive index and optical absorption", "method": {"name": "r²SCAN+rVV10 by independent particles, moved to HSE06's gap, without excitons, local fields, phonons or spin–orbit coupling", "program": "dft", "known_error": "In our tests on 54 crystals with direct gaps over 1.2 eV, it missed the refractive index measured below the gap by 3% on average, while Abbe numbers were about a quarter too high, and absorption near the edge was often only half the measured."}, "notes": ["The onsets share the error of HSE06's gap. In our tests on 150 semiconductors to which it gave 1 to 4 eV, HSE06 missed the measured gap by 0.3 eV on average, and was up to about 1 eV too narrow in ionic ones.", "The remaining notes are on the crystal's structure and ground state.", "The gap in r²SCAN+rVV10 is typically 20 to 30% too narrow, by our tests."], "structure": {"cell": {"a": 4.068, "b": 13.532, "c": 9.914}, "sites": [["Cs", "8f", 0, 0.3628, 0.0601], ["Rb", "4c", 0, 0.0935, 0.25], ["O", "4a", 0, 0, 0], ["F", "4c", 0, 0.7293, 0.25]], "relaxed_in": "r²SCAN+rVV10", "starting_structure": "a calculated one from the Alexandria database"}, "values": {"refractive_index_at_long_wavelengths": 1.74, "electronic_permittivity": 3.02, "refractive_index_at_589_nm": 1.78, "refractive_index_at_589_nm_by_polarisation": {"along a": 1.82, "along b": 1.81, "along c": 1.72}, "birefringence_at_long_wavelengths": 0.08, "birefringence_at_589_nm": 0.093, "abbe_number": 19, "onset_of_direct_absorption_at_1_per_μm_eV": 3.25, "onset_above_band_gap_eV": 0.35, "onset_of_direct_absorption_at_10_per_μm_eV": 4.22, "direct_absorption_at_589_nm_per_μm": 0, "efficiency_of_an_ideal_solar_cell_0.5_μm_thick_by_direct_absorption_percent": 2.3}, "ground_state": {"method": "r²SCAN+rVV10", "program": "dft", "energy_above_hull_meV_per_atom": 47, "magnetic_order": "none"}, "notes_on_the_results": {"notes": ["Every transition is moved up by 0.90 eV, which makes the least direct gap 3.08 eV, as in HSE06. The band gap in HSE06 is 2.90 eV, and without phonons nothing is absorbed between the two.", "The transition across r²SCAN+rVV10's least direct gap, at Γ, is weak: its Kane energy 2|p|²/m is 0.14 eV, as a mean over polarisations (0.00 along a, 0.00 along b and 0.41 along c). The first transition at that point whose mean Kane energy is 1 eV or more lies 2.56 eV higher.", "Some polarisation reaches 1 per μm at 3.18 eV, and at 3.42 eV all of them do, a spread of 0.24 eV. By axis, it is first reached at 3.18 eV along a, 3.42 eV along b and 3.24 eV along c.", "Up to 10 eV, the mean ε₂, smoothed by 0.1 eV, has peaks of 1.7 at 4.8 eV, 2.2 at 5.8 eV, 1.7 at 7.6 eV and 1.7 at 9.2 eV.", "Sunlight (AM1.5G) offers 2.4 mA/cm² above the band gap of 2.90 eV, of which a film 500 nm thick on a mirror, with no reflection at its front, absorbs 1.0 by direct transitions. With only the radiative loss of a perfect absorber with that gap, a film's efficiency would be 2.3%."]}, "run_times": {"this_property": ["HSE06 single point with band energies (10 atoms, 48 k-points, bands at 1 k-point): 22 s on 16 vCPUs (Intel Xeon).", "r²SCAN+rVV10 single point with independent-particle optics (10 atoms, 81 k-points, 90 bands, k·p interpolation between the k-points): 46 s on 4 vCPUs (Intel Xeon).", "r²SCAN+rVV10 single point with independent-particle optics (10 atoms, 81 k-points, 1 k-point for the optics, 19 empty bands): 34 s on 4 vCPUs (Intel Xeon).", "Together these used 11 vCPU-minutes."]}}